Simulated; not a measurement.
{"formula": "FeSeBr7", "space_group": "Pc", "property": "orbital make-up of the electronic states", "method": {"name": "r²SCAN+U+rVV10 (U = 2.5 eV on Fe), with Löwdin's projections of the states", "program": "our DFT code", "known_error": "In our tests on eleven compounds of Cr to Ni, VASP's U, which acts on other orbitals than our DFT code's, gave the d states 1 to 9 points more of the valence edge, in one made the lowest empty state another band's, and moved the d states' centre up by up to 0.4 eV and the anion's p down by up to 0.6 in the five where those were compared, while another choice of orbitals often changes a share by 10 to 60% of itself."}, "notes": ["Our DFT code projects the states on free atoms' orbitals, made orthogonal by Löwdin's method, and our own script averages over energy, so counts and shares are approximate.", "A shell's centre is the mean energy of the middle 80% of its filled states, over all its element's atoms, and its marks are the means around their 10% and 90% points. Its count includes its share of the bonds, so a formally empty shell has one too.", "Energies are from the valence-band top, and states are counted down to −12 eV, or −17 for Se 4p and Br 4p. A shell may have gaps between its marks, so its centre is a mean and needn't be a level. Weight in a distant band can pull a mark far out, and the centre too.", "The U lowers the filled states of the shell that it acts on and raises the empty ones, so these figures depend on its size.", "The shares of the highest filled and the lowest empty state are means over any states that are degenerate with them. Those within 0.3 eV can differ, since a flatter band nearby can outweigh that state.", "The rest of the states lies in shells that aren't named, such as most elements' outer s, or in no orbital, as between the atoms. Most metals' empty p shells aren't projected on, so their neighbours' counts and shares take in part of that weight.", "These states are calculated without spin–orbit coupling, which would split Br 4p and Se 4p.", "The remaining notes are on the crystal's structure and ground state.", "In our tests on five chlorides and bromides, the gap in r²SCAN with a U was up to 1.5 eV too narrow.", "r²SCAN+U+rVV10 can choose the wrong magnetic order, or give one to a crystal that really has none."], "values": {"filled_shells": {"Fe 3d": {"electrons_per_atom": 5.9, "centre_eV": -5.25, "lower_mark_eV": -5.9, "upper_mark_eV": -1.2}, "Se 4p": {"electrons_per_atom": 3.3, "centre_eV": null, "lower_mark_eV": null, "upper_mark_eV": -2.8}, "Br 4p": {"electrons_per_atom": 5.3, "centre_eV": -1.42, "lower_mark_eV": -3.9, "upper_mark_eV": -0.3}}, "shares_within_0.3_eV_of_the_valence_band_top_percent": {"Br 4p": 94, "Fe 3d": 3, "Se 4p": 1, "the rest": 1}, "shares_within_0.3_eV_of_the_conduction_band_bottom_percent": {"Fe 3d": 58, "Br 4p": 27, "Se 4p": 11, "the rest": 4}, "shares_of_the_highest_filled_state_percent": {"Br 4p": 93, "Fe 3d": 4, "Se 4p": 2, "the rest": 1}, "shares_of_the_lowest_empty_state_percent": {"Fe 3d": 52, "Br 4p": 27, "Se 4p": 15, "the rest": 5}}, "structure": {"cell": {"a": 6.508, "b": 6.448, "c": 14.611, "beta": 100.38}, "sites": [["Fe", "2a", 0, 0.0054, 0], ["Se", "2a", 0.2778, 0.4242, 0.1637], ["Br", "2a", 0.1246, 0.3704, 0.765], ["Br", "2a", 0.3412, 0.1282, 1.0017], ["Br", "2a", 0.4726, 0.1954, 0.2712], ["Br", "2a", 0.5492, 0.3621, 0.6342], ["Br", "2a", 0.7789, 0.1488, 0.8703], ["Br", "2a", 0.9043, 0.1263, 0.1394], ["Br", "2a", 0.9779, 0.3573, 0.4922]], "relaxed_in": "r²SCAN+U+rVV10 (U = 2.5 eV on Fe)", "starting_structure": "a measured one from the Crystallography Open Database"}, "ground_state": {"method": "r²SCAN+U+rVV10", "program": "our DFT code", "energy_above_hull_meV_per_atom": 18, "magnetic_order": "antiferromagnetic"}, "notes_on_the_results": {"notes": ["Part of Se 4p lies far down, among the s bands, which pull its lower mark down to −11.3 eV, and can pull its centre too, which comes out at −5.08 eV, so neither is given as a value."]}, "run_times": {"this_property": ["Our DFT code, r²SCAN+U+rVV10 single point with density of states (36 atoms, 36 k-points, 180-point k-mesh for the density of states, spin-polarised): 11 min on 16 vCPUs (AMD EPYC)."]}}